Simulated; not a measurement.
{"material": "amorphous Ge₃₇Ti₃₂Nb₃₁ oxide", "family": "optical oxide films and glasses", "design": {"base": "Ge", "second": "Nb", "second_percent": 31, "third": "Ti", "third_percent": 32, "fourth": null, "fourth_percent": 0}, "nominal_atomic_percent": {"Ge": 11.73, "Nb": 9.83, "O": 68.3, "Ti": 10.14}, "method": "One cell of this glass, which learned potentials quenched from the melt and DFT then relaxed. One cell's values scatter about the glass's. Springs kept the hot anions from pairing. So fast a quench leaves more disorder than a real glass has, and the composition may really crystallise or unmix. VASP then calculated the cells in r²SCAN+rVV10 at one k-point, without spin. A cell counts as relaxed if no force is over 0.15 eV/Å. A learned potential proposes how the ions follow a strain or a field, and directions in which it slides are pinned. That can leave one cell's modulus a fifth too high. The moduli are Voigt's averages, an upper bound. Neighbours are counted within 1.32 times the cation's usual distance to its three nearest anions, and their means are over the cations. The mean bond length averages each kind of bond's median. The formation energy is from the elements' crystals and molecules, whose runs had their own cutoff and k-meshes, with no correction. The electrons' responses are plain r²SCAN's. The spectrum is of independent electrons on a finer mesh, with the empty bands raised by HSE06's shift. Tauc's line is fitted where α is 30,000 to 200,000 per cm, and no gap is given where it ends well below the cells' lowest transitions. The index is at 633 nm, from ε∞ in a finite field, with that spectrum's dispersion.", "check_against_measurements": {"summary": "Against measurements on dense films and bulk glasses of oxides and oxynitrides, this method's mean error, and its root-mean-square error in a change, were: density 1% low and 5% (45 cases); Young's modulus 18% low and 21% (29 cases); index 1% high and 3% (34 cases); dielectric constant κ 3% low and 37% (76 cases); Tauc gap 13% low and 23% (31 cases, and 1 with no value). Over amorphous materials of all sorts, they were 1% high and 2% for 50 bond lengths, and 1% high and 13% for 53 coordination numbers. No formation energy or thermal conductivity was compared.", "properties": {"density": {"bar": "met", "least_change_taken_as_resolved": "12%"}, "Young's modulus": {"bar": "missed, with an error in a change of 21% (23% among films), against a bar of 11% and 64% for predicting no change", "least_change_taken_as_resolved": "26%"}, "refractive index": {"bar": "missed, with an error in a change of 4.1% among films, against a bar of 3.5% and 19% for predicting no change", "least_change_taken_as_resolved": "7%"}, "dielectric constant κ": {"bar": "missed, with an error in a change of 37% (45% among films), against a bar of 15% and 90% for predicting no change", "least_change_taken_as_resolved": "57%"}, "Tauc gap": {"bar": "missed, with an error in a change of 23%, against a bar of 9% and 39% for predicting no change", "least_change_taken_as_resolved": "26%"}, "mean bond length": {"bar": "missed, with an error in a change of 2.7% among films, against a bar of 2% and 22% for predicting no change", "least_change_taken_as_resolved": "4%"}, "mean coordination number": {"bar": "missed, with an error in a change of 13% (15% among films), against a bar of 10% and 69% for predicting no change", "least_change_taken_as_resolved": "17%"}}}, "atoms_in_the_cell": {"Ge": 12, "Nb": 10, "O": 71, "Ti": 11}, "density_g_per_cm3": 3.807, "youngs_modulus_gpa": 60.501, "mean_coordination": 5.061, "mean_bond_length_angstrom": 1.885, "formation_energy_ev_per_atom": -2.567, "static_dielectric_constant": 12.167, "refractive_index": 1.958, "tauc_gap_ev": 4.477, "bulk_modulus_gpa": 54.097, "shear_modulus_gpa": 23.029, "electronic_dielectric_constant": 3.676, "hse06_gap_between_levels_at_gamma_ev": 4.513, "failures": [], "structure_from_the_learned_potential": {"cubic_cell_side_angstrom": 11.5, "positions_angstrom": {"Ge": [[10.53, 10.092, 2.929], [9.835, 9.736, 8.643], [7.316, 10.13, 3.747], [11.287, 0.169, 7.137], [7.555, 0.123, 8.723], [5.473, 9.66, 1.336], [1.065, 3.732, 11.283], [5.533, 3.353, 4.291], [0.065, 6.461, 11.118], [6.003, 8.377, 5.754], [9.596, 4.289, 0.193], [3.225, 11.163, 11.316]], "Nb": [[8.022, 1.246, 5.746], [2.815, 3.076, 2.604], [0.028, 8.767, 5.372], [11.125, 1.519, 4.382], [2.5, 9.992, 3.17], [6.078, 6.755, 10.98], [5.426, 4.155, 0.923], [7.766, 6.876, 8.479], [0.031, 9.792, 11.206], [4.869, 4.728, 7.474]], "O": [[4.862, 10.654, 0.021], [7.236, 9.897, 0.664], [0.087, 6.339, 9.378], [3.666, 6.17, 7.567], [3.348, 1.011, 10.216], [2.081, 3.416, 9.941], [2.363, 3.178, 5.949], [9.648, 9.958, 10.499], [3.537, 3.355, 0.704], [7.018, 7.483, 6.818], [4.311, 3.263, 8.477], [6.046, 7.647, 9.334], [8.384, 1.176, 1.189], [9.043, 5.507, 7.929], [3.768, 0.815, 6.693], [1.754, 8.715, 4.397], [3.829, 9.238, 2.177], [8.102, 10.072, 8.209], [7.853, 6.375, 10.35], [8.252, 3.537, 10.858], [6.644, 5.493, 1.077], [10.267, 0.053, 8.577], [4.818, 5.332, 10.875], [7.906, 1.449, 7.615], [3.669, 9.795, 8.526], [5.131, 4.399, 5.643], [0.436, 8.026, 0.272], [0.83, 10.258, 2.131], [6.611, 2.689, 1.5], [5.552, 7.989, 0.777], [10.083, 1.13, 6.107], [0.169, 4.843, 6.955], [1.756, 8.513, 7.03], [7.012, 8.522, 4.315], [7.674, 11.024, 5.25], [7.15, 3.779, 3.666], [9.002, 1.862, 4.111], [6.424, 2.026, 5.277], [10.809, 0.917, 2.537], [1.601, 1.645, 3.479], [0.917, 0.964, 5.876], [5.817, 0.165, 8.698], [1.359, 11.243, 7.973], [11.213, 10.799, 4.42], [5.64, 2.761, 10.815], [9.397, 3.813, 1.876], [10.896, 3.457, 10.862], [1.24, 2.66, 1.206], [10.515, 8.502, 3.797], [0.084, 9.245, 9.312], [0.254, 0.235, 11.48], [4.685, 4.151, 2.765], [1.983, 6.082, 5.355], [10.768, 9.913, 6.787], [8.738, 10.555, 2.852], [4.474, 7.651, 5.347], [6.437, 5.227, 8.179], [3.104, 11.184, 4.36], [7.906, 0.517, 10.397], [1.977, 4.384, 3.373], [1.263, 5.384, 0.316], [4.043, 2.261, 4.054], [9.999, 5.979, 0.259], [10.166, 9.852, 1.189], [5.531, 9.953, 6.349], [2.717, 0.222, 1.435], [2.062, 9.999, 10.645], [5.937, 10.606, 2.805], [9.435, 7.939, 8.432], [10.912, 7.288, 6.21], [11.327, 3.322, 4.614]], "Ti": [[8.625, 10.874, 0.528], [2.769, 1.416, 5.374], [8.205, 2.729, 2.618], [1.158, 4.406, 5.487], [0.853, 0.828, 1.549], [2.934, 7.245, 6.24], [10.703, 6.169, 7.773], [4.655, 10.94, 7.555], [7.322, 2.083, 11.305], [3.768, 2.745, 10.174], [1.852, 9.676, 8.543]]}}, "structure_relaxed_by_dft": {"cubic_cell_side_angstrom": 11.474, "positions_angstrom": {"Ge": [[10.527, 10.129, 2.932], [9.824, 9.703, 8.617], [7.31, 10.128, 3.756], [11.272, 0.192, 7.16], [7.544, 0.118, 8.698], [5.48, 9.639, 1.354], [1.064, 3.714, 11.235], [5.526, 3.343, 4.265], [0.085, 6.452, 11.089], [5.983, 8.365, 5.742], [9.567, 4.285, 0.163], [3.231, 11.129, 11.296]], "Nb": [[8.022, 1.26, 5.744], [2.803, 3.058, 2.582], [0.009, 8.749, 5.369], [11.096, 1.514, 4.384], [2.502, 9.975, 3.195], [6.043, 6.742, 10.951], [5.403, 4.137, 0.917], [7.75, 6.839, 8.458], [0.037, 9.765, 11.188], [4.829, 4.715, 7.437]], "O": [[4.87, 10.626, 0.028], [7.23, 9.849, 0.679], [0.121, 6.333, 9.348], [3.612, 6.147, 7.551], [3.352, 0.985, 10.168], [2.071, 3.387, 9.887], [2.378, 3.221, 5.921], [9.627, 9.912, 10.481], [3.513, 3.323, 0.684], [7.011, 7.486, 6.809], [4.304, 3.238, 8.432], [6.02, 7.639, 9.322], [8.368, 1.174, 1.188], [9.025, 5.47, 7.905], [3.753, 0.851, 6.703], [1.751, 8.712, 4.416], [3.836, 9.237, 2.2], [8.089, 10.039, 8.179], [7.822, 6.339, 10.321], [8.218, 3.517, 10.818], [6.652, 5.443, 1.048], [10.245, 0.069, 8.593], [4.774, 5.32, 10.863], [7.882, 1.467, 7.612], [3.679, 9.752, 8.492], [5.124, 4.404, 5.612], [0.465, 8.009, 0.291], [0.842, 10.237, 2.152], [6.568, 2.639, 1.495], [5.54, 7.952, 0.806], [10.061, 1.147, 6.114], [0.171, 4.826, 6.931], [1.717, 8.481, 7.021], [6.981, 8.508, 4.29], [7.697, 11.001, 5.267], [7.134, 3.791, 3.616], [9.0, 1.872, 4.105], [6.423, 2.023, 5.225], [10.771, 0.833, 2.544], [1.577, 1.632, 3.471], [0.919, 0.999, 5.9], [5.801, 0.168, 8.688], [1.373, 11.202, 7.981], [11.205, 10.789, 4.462], [5.617, 2.755, 10.781], [9.386, 3.788, 1.848], [10.866, 3.456, 10.79], [1.201, 2.656, 1.199], [10.498, 8.515, 3.78], [0.093, 9.213, 9.305], [0.273, 0.232, 11.445], [4.656, 4.139, 2.746], [1.951, 6.094, 5.299], [10.734, 9.896, 6.806], [8.727, 10.552, 2.851], [4.447, 7.644, 5.345], [6.392, 5.223, 8.147], [3.088, 11.18, 4.389], [7.887, 0.496, 10.382], [1.954, 4.367, 3.33], [1.283, 5.364, 0.309], [4.031, 2.247, 4.037], [9.983, 5.976, 0.248], [10.148, 9.833, 1.187], [5.515, 9.957, 6.319], [2.721, 0.243, 1.434], [2.075, 9.954, 10.632], [5.937, 10.627, 2.808], [9.411, 7.901, 8.432], [10.855, 7.262, 6.189], [11.298, 3.324, 4.58]], "Ti": [[8.612, 10.84, 0.535], [2.768, 1.424, 5.369], [8.188, 2.715, 2.597], [1.149, 4.412, 5.452], [0.857, 0.828, 1.547], [2.902, 7.231, 6.225], [10.68, 6.143, 7.755], [4.637, 10.93, 7.54], [7.293, 2.061, 11.274], [3.76, 2.722, 10.123], [1.862, 9.631, 8.535]]}}, "run_times": ["melt and quench on the learned potential PET-MAD-S 1.6 (with VASP's single points, to correct its pressure), 6 runs (98 to 104 atoms): 8,694 to 11,466 s each on 4 vCPUs (AMD EPYC).", "r²SCAN+rVV10 relaxation in VASP, 6 runs (98 to 104 atoms): 899 to 6,023 s each on 16 vCPUs (AMD EPYC, Intel Xeon).", "r²SCAN response to a field in VASP, 4 runs (101 to 104 atoms): 2,664 to 3,203 s each on 16 vCPUs (AMD EPYC, Intel Xeon).", "r²SCAN+rVV10 force constants in VASP, 4 runs (101 to 104 atoms): 1,159 to 2,126 s each on 16 vCPUs (AMD EPYC, Intel Xeon).", "r²SCAN+rVV10 elastic constants in VASP, 6 runs (98 to 104 atoms): 1,957 to 3,072 s each on 16 vCPUs (AMD EPYC, Intel Xeon).", "HSE06 levels in VASP, 4 runs (101 to 104 atoms): 218 to 380 s each on 16 vCPUs (AMD EPYC).", "r²SCAN optical spectrum in VASP, 4 runs (101 to 104 atoms): 749 to 1,413 s each on 16 vCPUs (AMD EPYC, Intel Xeon).", "r²SCAN response to a field in VASP (again, by damped steps, as the Born charges had missed their sum rule) (101 atoms): 2,934 s on 16 vCPUs (Intel Xeon)."]}